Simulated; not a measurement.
{"formula": "Cd3BeS4", "space_group": "I-42m", "property": "point defect", "of": {"defect": "S vacancy"}, "method": {"name": "r²SCAN supercell at one k-point, searched from several starting structures in PBEsol, corrected for its size, and set against HSE06's band edges", "program": "VASP 6.6.1, with our DFT code for the band edges and the permittivity, and pydefect 0.10.1 for the correction", "known_error": "Seven anion vacancies' levels were 0.6 eV from measured ones on average; formation energies were 0.5 eV off for Schottky and Frenkel pairs, nearly all in halides, and a like calculation of neutral oxygen vacancies was 0.8 eV off."}, "notes": ["Charges from +2 to −2 were calculated, in a supercell of 48 atoms whose images lie 10.5 Å apart. There, at one mean-value k-point, away from Γ, VASP relaxed 14 defect structures with PBEsol, and then, with r²SCAN, the best at each charge that the defect held. A relaxation stops, often at its first step in the second functional, once it is predicted to gain under 4 meV more in the first or 8 meV in the second, and that gain is counted. One that runs out of steps may have up to 50 meV left. The size correction (after Kumagai and Oba) uses a static permittivity of 8.9 to 9.2 by axis.", "The remaining notes are on the crystal's structure and ground state.", "The gap in r²SCAN is typically 20 to 30% too narrow, by our tests."], "caution": "Some of these results are doubtful; see the notes after them.", "structure": {"cell": {"a": 5.634, "c": 11.119}, "sites": [["Cd", "2a", 0, 0, 0], ["Cd", "4d", 0, 0.5, 0.25], ["Be", "2b", 0, 0, 0.5], ["S", "8i", 0.2186, 0.2186, 0.3887]], "relaxed_in": "r²SCAN", "starting_structure": "a calculated one from the Alexandria database"}, "values": {"host_band_gap_eV": 2.71, "stable_charges": [2, 0], "transition_levels": [{"charges": "+2/0", "above_valence_band_eV": 1.18, "below_conduction_band_eV": 1.53}], "formation_energy_with_fermi_level_at_valence_band_top_eV": {"+2": -1.37, "+1": 0.23, "0": 0.98, "-1": 4.12, "-2": 7.38}, "formation_energy_with_fermi_level_in_mid_gap_eV": 0.98, "growth_for_these_energies": {"favours_the_defect": "most", "chemical_potentials_from_elements_at_0_K_eV": {"S": -1.62}, "in_equilibrium_with": ["the phases into which the crystal would decompose, in its place", "elemental Cd", "solid CdS from the Materials Project"]}, "opposite_growth": {"chemical_potentials_from_elements_at_0_K_eV": {"S": 0.0}, "in_equilibrium_with": ["the phases into which the crystal would decompose, in its place", "elemental S"], "adds_to_formation_energy_eV": 1.62}, "capture_of_a_carrier": {"charge_before": 1, "captures": "hole", "zero_phonon_line_eV": 1.6, "relaxation_energy_eV": 1.31, "mean_phonon_energy_meV": 14, "huang_rhys_factor": 94.4, "classical_barrier_to_nonradiative_capture_eV": 0.02, "emission_peak_if_radiative_eV": null, "emission_width_at_300_K_eV": null}}, "ground_state": {"method": "r²SCAN", "program": "our DFT code", "energy_above_hull_meV_per_atom": 32, "magnetic_order": "none"}, "notes_on_the_results": {"notes": ["Aligned by the mean electrostatic potential, HSE06's valence-band top lies 0.39 eV below r²SCAN's, and its conduction-band bottom 0.16 eV above r²SCAN's, whose gap is 2.15 eV with the supercell's settings. Unless it is said below, a deep level stays put while those edges move, so its depth changes by that edge's shift.", "The level (+2/0) takes more than one electron at once (negative U), and there the charge +1 lies 0.43 eV higher. No negative state was found to be stable in the gap (though the crossing (0/−1) lies only 0.43 eV inside the conduction band).", "At a charge of +2, its nearest Be (at first 2.14 Å away) moves about 0.6 Å outwards, and its 3 nearest Cd (at first 2.53 to 2.56 Å away) move about 0.55 Å outwards. At a charge of 0, its nearest Be (at first 2.14 Å away) moves about 0.6 Å outwards, and its 3 nearest Cd (at first 2.53 to 2.56 Å away) move about 0.5 Å inwards.", "These energies put the crystal 32 meV per atom above its competing phases of other formulas, so it is taken as level with them, which narrows the chemical potentials' range or fixes them.", "At a charge of +1 the defect can capture a hole from the valence-band top, which frees 1.60 eV. The atoms then move, by 11.8 amu^½ Å in mass-weighted distance, and give 1.31 eV to phonons, so the emission peaks at 0.29 eV. Of that relaxation, 0.19 eV is the correction for the cell's size, mostly for the ions' polarisation beyond it. The motion and its forces are only those within the cell. By the forces that set off that motion, the phonons' mean energy is 14 meV, and so the Huang–Rhys factor is 94. That makes the band 0.32 eV wide at half its height in the cold, and 0.62 eV at 300 K. The two states' parabolas cross 0.02 eV up, which is the classical barrier to capture without light. Any error in HSE06's gap passes into these energies. This capture is at the level (+2/+1), 1.60 eV above the valence-band top and 1.10 eV below the conduction-band bottom. That isn't among the levels above, since the state at a charge of +1 misses being stable by 0.43 eV where it comes nearest. In that state, with one unpaired electron and 56% of the atoms' spin on two Cd and two S, its nearest Be (at first 2.14 Å away) moves about 0.55 Å outwards, and its 3 nearest Cd (at first 2.53 to 2.56 Å away) move by up to 0.2 Å outwards and 0.2 Å inwards. Stiff modes rule the phonons' mean energy, so the Huang–Rhys factor is a lower bound. By these energies so much of what the capture frees goes to phonons that it would hardly give light, so its peak and width are only for information. In our tests in GaN, this method's emission peaks were 0.15 to 0.9 eV too low.", "With the Fermi level less than 0.68 eV above the valence-band top its energy is below zero, so it would form until it had pushed the Fermi level back.", "HSE06 often makes so wide a gap too narrow, by a few tenths of an eV or, in the widest, by over 2 eV, so levels may lie further from one edge or both than is given, and one just inside the true gap may be missed. The edges' error also passes into the formation energies of charged states, and of those with a shallow or localised carrier."]}, "run_times": {"this_property": ["Our DFT code, r²SCAN single point (8 atoms, 75 k-points): 5 s on 4 vCPUs (AMD EPYC 9R45).", "Our DFT code, HSE06 single point with band energies (8 atoms, 75 k-points, bands at 2 k-points): 43 s on 16 vCPUs (Intel Xeon).", "Our DFT code, r²SCAN single point with band energies (8 atoms, 5×5×5 k-mesh, bands at 4 k-points): 8 s on 4 vCPUs (Intel Xeon Platinum 8175M).", "Our DFT code, r²SCAN DFPT Γ-point phonons, permittivity and Born charges with their ground state (8 atoms, 5×5×5 k-mesh, further k-points of its own for the field's response): 28 s on 16 vCPUs (AMD EPYC).", "pydefect, finite-size charge corrections, 16 runs: 2 to 4 s each on 4 vCPUs (AMD EPYC), summing to 40 s.", "Its runs, timed or not, include those on the perfect crystal, and any on an element, but not those behind its hull of competing phases."]}}